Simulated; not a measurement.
{"property": "capture of carriers at a defect's level", "host": "monoclinic HfO₂", "formula": "HfO2", "space_group": "P2_1/c", "defect": "Sc on a site of Hf next to Si on a site of Hf", "symbol": "Sc_Hf–Si_Hf", "level": "(0/-1)", "method": "Every value is calculated by DFT, and not measured, in our plane-wave PAW DFT code. Each is under its method's name: the screened hybrid HSE06; DD-r²SCAN, which is r²SCAN with a share of 1/ε∞ = 0.22 of unscreened exact exchange; the middle-range hybrid HISS; or plain r²SCAN, whose gap is too narrow. The cell has 144 sites, on r²SCAN's lattice, with one mean-value k-point and smooth cutoffs centred on 510 eV (HSE06 and HISS) and 540 eV (DD-r²SCAN and r²SCAN). Each charge's start came from a search of many sites, shapes and spins in r²SCAN and HSE06, on an earlier build. HSE06 relaxed those starts. To find two states that a downhill path joins, one charge's structure is then given the other charge and relaxed. Each method relaxed both states at those spins, and followed each along the line through the minima, with closed shells kept unpolarised. Lower electronic states were searched for at both minima's structures, and not at the other points. The points take a looser SCF tolerance than the default, which moved a test's energy by under 0.2 meV. Where the carrier leaves its orbital on the defect, the difference of the two curves is extended as a straight line. Levels have Kumagai and Oba's correction (Phys. Rev. B 89, 195205), and count from that method's own band edges. The ions beyond the cell are added, as a second vibration that a point charge displaces, to the relaxation energies, Huang–Rhys factors, light, barriers and cross-sections. Cross-sections follow Alkauskas, Yan and Van de Walle (Phys. Rev. B 90, 075202), on each method's anharmonic curves. All take HSE06's electron–phonon coupling with the bands within 26 meV of the edge, uncorrected for the cell's charge, and a point charge's Sommerfeld factor at HSE06's harmonic mean mass. That analysis is by our own code. There is no spin–orbit coupling, dispersion term, vibrational entropy or narrowing of the gap by vibrations.", "lab_check": {"result": "This kind missed most of the marks that were set before it was compared with measurements. Only its levels passed. The figures are HSE06's, mostly for Si, Ge and GaN, and no gate oxide or silicon nitride was checked.", "levels": "Passed in HSE06 and DD-r²SCAN, and missed in the other two. 55 of 57 were found, and missed by 0.13 eV on average (10% of the gap), and by up to 0.67. DD-r²SCAN's missed by 0.13, HISS's by 0.18 and r²SCAN's by 0.28. Differences within a host missed by 0.14 eV, which is 90% of their mean size, though those over 0.2 eV had the right sign in 93% of pairs. The only three in oxides (Ga₂O₃ and ZnO) were all about 0.4 eV too shallow (34 to 71% of their depth). HSE06's gaps of GaN and AlN are 8% too narrow, and the other hybrids' 5 to 16% too wide. Oxides' gaps may be further off.", "relaxation_energies": "Missed. 20 were too large by 0.17 eV on average (53% of the measured mean), as an offset and not a factor, and the other hybrids' were larger still. In GaN about 0.07 eV of that comes from how the measured ones are defined. Changes within a host were good to 28%, and those over 0.1 eV had the right sign in 96% of pairs. Ten phonon energies were 37% too low, largely as they leave out the ions beyond the cell.", "light": "Missed. All 16 energies were too low, by 0.45 eV on average (17%; DD-r²SCAN's missed by 12% and HISS's by 11%) and by up to 1.3 in ZnO, though changes over 0.2 eV within a host all had the right sign. Ten widths in GaN were within 11% on average, but their order was unreliable.", "cross_sections": "Missed badly. 30 of 44 got a value. The 16 that release under three times their relaxation energy were off by a median factor of 10, and by up to 10⁵. The other 14 were off by a median factor of about 6,000, and by up to 10¹⁰ or more, nearly all too low, as were all 7 at attractive centres.", "barriers": "Missed. The cross-sections' own had a value for only 11, which missed by 0.02 eV on average, or as much as their size. Of the 16 classical barriers on the curves, 8 were under 0.1 eV, and the rest were 0.12 to 2.3 eV. So a high barrier or a small cross-section here doesn't show that the real capture is slow."}, "known_error": "A random sample, of 69 levels of 25 defects, was repeated in HSE06 in a cell about twice as large, at one k-point. In gaps over 2 eV the levels moved by 0.3% of the gap on average, the relaxation energies by 1.5% of their mean and the barriers by 5% of theirs. In narrower gaps those were 1.3%, 7% and 27%, the last mostly in a few cases. Cross-sections typically moved under twofold, but at worst by over 10⁵ (in Ge). By the later, fuller set of those repeats, about one in nine distances between the minima, and one in seven Huang–Rhys factors, moved by 10% or more. Searching 26 crossings in all coordinates changed their barriers by about 20% of their mean, and lowered 5 by over 0.1 eV. In a small cell, VASP's HSE06 repeated 172 sums of the two relaxation energies to 0.3% of their mean in the wider gaps, and to 0.5% in the narrower. In one more it ended in another electronic state, and was 55% higher. A barrier that rests on an extended curve is rough. Searching 61 defects again, with three times the random moves, found a lower state at 7 of their 183 stable charges (4%).", "definitions": "Q is the mass-weighted distance along the straight line from the higher charge's minimum (x = 0) to the lower's (x = 1). A charge's relaxation energy is its energy at the other's structure above its own minimum. Its phonon energy is from the cell's curvature along Q about that minimum, and its Huang–Rhys factor counts the phonons in its relaxation. A barrier on the curves is the least classical energy at which the two states meet, with the carrier at its band's edge. Tunnelling or a crossing off the line can make a real activation energy far lower, and a repulsive centre's field adds to it. Marcus's is (released − λ)²/4λ, for the mean relaxation energy λ, where the two are within twofold. A capture is inverted if it releases more than the final charge's relaxation energy. Light's energies are vertical ones, between the level and that band's edge. They're given where they lie in the gap and both charges keep the carrier on the defect, and don't show that it glows. A width is at half height, for a Gaussian. It takes one vibration along the line for all those in the cell, and so is narrower than they would give wherever soft and stiff ones both take part. A cross-section is for direct capture by many phonons alone, into one final structure, and is the coefficient over √(3kT/m), with the density-of-states mass. It leaves out capture through excited or hydrogen-like states, other vibrations, Auger capture and light, so a real one can be far larger. The carrier is taken to be in its band, though many oxides trap holes by themselves. A host's atom between the sites, with an empty site beside it, has sometimes just swung aside by about 1 Å, with its bonds whole. A small v is a vacancy.", "notes_with_values_in_HSE06_unless_they_name_another_method": ["In this host HSE06 traps a hole with no defect, about 0.11 eV from its band's edge. So a defect binds one only by as much as its level is deeper than that.", "Some of these results are doubtful; see the notes after them."], "band_gap_eV": {"HSE06": 5.72, "DD-r²SCAN": 6.58, "HISS": 6.58, "r²SCAN": 4.59}, "level_above_valence_band_eV": {"HSE06": 1.21, "DD-r²SCAN": 1.65, "HISS": 1.66, "r²SCAN": 0.55}, "distance_between_the_minima_u½Å": {"HSE06": 5.96, "DD-r²SCAN": 6.16, "HISS": 6.15, "r²SCAN": 5.74}, "longest_move_of_an_atom_Å": {"HSE06": 0.57, "DD-r²SCAN": 0.59, "HISS": 0.59, "r²SCAN": 0.56}, "part_of_each_relaxation_energy_from_ions_beyond_the_cell_eV": 0.28, "states": [{"charge": 0, "net_spin_μB": 1, "structure_in_HSE06": "One Sc lies on a 7-fold site of Hf, with 6 O at 2.04 to 2.26 Å. One Si lies 0.47 Å from a 7-fold site of Hf, with 5 O at 1.66 to 1.84 Å. Those two atoms are 4.22 Å apart.", "relaxation_is_a_rough_one_from_an_extended_curve_in": "HSE06, DD-r²SCAN, HISS and r²SCAN", "relaxation_energy_eV": {"HSE06": 1.61, "DD-r²SCAN": 1.5, "HISS": 1.66, "r²SCAN": 1.45}, "phonon_energy_meV": {"HSE06": 31, "DD-r²SCAN": 33, "HISS": 35, "r²SCAN": 29}, "Huang_Rhys_factor": {"HSE06": 46.0, "DD-r²SCAN": 40.0, "HISS": 43.0, "r²SCAN": 44.0}}, {"charge": -1, "net_spin_μB": 0, "structure_in_HSE06": "One Sc lies on a 7-fold site of Hf, with 7 O at 2.04 to 2.36 Å. One Si lies on a 7-fold site of Hf, with 5 O at 1.69 to 1.90 Å. Those two atoms are 3.66 Å apart.", "relaxation_energy_eV": {"HSE06": 1.98, "DD-r²SCAN": 2.04, "HISS": 2.15, "r²SCAN": 1.73}, "phonon_energy_meV": {"HSE06": 30, "DD-r²SCAN": 31, "HISS": 31, "r²SCAN": 29}, "Huang_Rhys_factor": {"HSE06": 60.0, "DD-r²SCAN": 61.0, "HISS": 63.0, "r²SCAN": 53.0}}], "electron_capture": {"reaction": "Sc_Hf–Si_Hf(0) + e⁻ → Sc_Hf–Si_Hf(-1)", "centre": "neutral", "energy_released_eV": {"HSE06": 4.51, "DD-r²SCAN": 4.93, "HISS": 4.91, "r²SCAN": 4.04}, "Marcus's_barrier_eV": {"HSE06": 1.03, "DD-r²SCAN": 1.41, "HISS": 1.19, "r²SCAN": 0.94}, "emitted_light_eV": {"HSE06": 2.53, "DD-r²SCAN": 2.89, "HISS": 2.76, "r²SCAN": 2.31}, "its_width_at_0_K_eV": {"HSE06": 0.54, "DD-r²SCAN": 0.53, "HISS": 0.55, "r²SCAN": 0.51}, "direct_multiphonon_cross_section_at_300_K_cm²": {"HSE06": "under 1e-24", "DD-r²SCAN": "under 1e-24", "HISS": "under 1e-24", "r²SCAN": "under 1e-24"}, "in_HSE06": {"coupling_eV_per_u½Å": 0.015, "coupling_taken_at": "Sc_Hf–Si_Hf(0)", "Sommerfeld_factor_at_300_K": 1.0}}, "hole_capture": {"reaction": "Sc_Hf–Si_Hf(-1) + h⁺ → Sc_Hf–Si_Hf(0)", "centre": "attractive", "energy_released_eV": {"HSE06": 1.21, "DD-r²SCAN": 1.65, "HISS": 1.66, "r²SCAN": 0.55}, "barrier_rests_on_an_extended_curve_in": "HSE06, DD-r²SCAN, HISS and r²SCAN", "barrier_on_the_curves_eV": {"HSE06": 0.05, "DD-r²SCAN": 0.01, "HISS": 0.0}, "Marcus's_barrier_eV": {"HSE06": 0.05, "DD-r²SCAN": 0.0, "HISS": 0.01, "r²SCAN": 0.17}, "absorbed_light_that_frees_the_carrier_eV": {"HSE06": 3.19, "DD-r²SCAN": 3.69, "HISS": 3.81, "r²SCAN": 2.28}, "doubts_on_the_cross_section": "A value over 1.4e-14 cm² passes what s-wave scattering allows at 300 K, so it only shows that the capture is very fast.", "direct_multiphonon_cross_section_at_300_K_cm²": {"HSE06": 3.8e-14, "DD-r²SCAN": 1.6e-13, "HISS": 2.2e-13, "r²SCAN": 5.3e-17}, "its_range_among_the_hybrids_in_decades": 0.8, "in_HSE06": {"coupling_eV_per_u½Å": 0.0092, "coupling_taken_at": "Sc_Hf–Si_Hf(0)", "Sommerfeld_factor_at_300_K": 15.0, "coefficient_at_300_K_cm³_per_s": 2.5e-07, "cross_section_cm²": {"150 K": 5e-14, "450 K": 3.2e-14}, "its_activation_energy_near_300_K_eV": -0.01}}, "agreement_between_methods": {"the_level_lies": {"in the gap's lower half": "HSE06, DD-r²SCAN, HISS and r²SCAN"}, "the_lower_barrier_on_the_curves_is": {"the hole's": "HSE06, DD-r²SCAN, HISS and r²SCAN"}, "the_electron's_capture_is": {"inverted": "HSE06, DD-r²SCAN, HISS and r²SCAN"}, "the_hole's_capture_is": {"not inverted": "HSE06 and r²SCAN", "inverted": "DD-r²SCAN and HISS"}, "range_of_λ_among_the_hybrids_as_percent_of_its_mean": 7}, "atoms_in_HSE06": {"orbital_that_takes_the_carrier": "By Löwdin's projections at x = 0.4 and one k-point, which can make like atoms differ, it has 43% on O13 (mostly p) and 39% on O2 (mostly p), and 6% on the half of the atoms that is furthest from the defect.", "bonds_and_near_distances_that_change_most_Å_from_0_to_-1": ["O2–Sc1 3.043 → 2.253", "O12–Si1 2.620 → 1.901", "O3–Si1 1.773 → 2.421", "O2–O13 2.10 → 2.61", "O5–Hf3 2.464 → 2.774", "Hf1–O12 2.117 → 2.373", "Hf2–O12 2.169 → 2.353"], "columns": "atom | place at x = 0, in Å from the defect's middle | move to x = 1, in Å | moments at x = 0 and 1, in μB | Bader charges likewise", "nearest_atoms": ["Sc1 | -1.43 1.52 0.30 | 0.20 -0.12 0.03 | 0.01 0.00 | 2.16 2.19", "Si1 | 1.43 -1.52 -0.30 | -0.04 0.42 0.07 | 0.01 0.00 | 3.28 3.26", "O1 | -0.06 -2.26 -0.38 | 0.07 0.08 -0.03 | 0.01 0.00 | -1.52 -1.49", "O2 | 1.13 -0.10 0.61 | -0.50 0.26 0.00 | 0.49 0.00 | -1.19 -1.54", "O4 | 0.94 -0.60 -1.80 | -0.09 0.06 -0.07 | 0.02 0.00 | -1.47 -1.47", "O6 | -0.13 2.92 -0.42 | 0.03 0.01 -0.02 | 0.00 0.00 | -1.36 -1.36", "O7 | -2.90 2.59 1.31 | 0.04 -0.04 0.00 | 0.00 0.00 | -1.40 -1.41", "O8 | -0.52 2.06 2.11 | 0.02 0.05 0.04 | 0.00 0.00 | -1.37 -1.36", "O9 | -1.94 -0.02 -1.08 | -0.02 -0.02 -0.01 | 0.00 0.00 | -1.41 -1.41", "O10 | -2.49 2.53 -1.32 | 0.03 0.00 -0.01 | 0.00 0.00 | -1.40 -1.40", "O12 | 3.32 0.06 -1.18 | -0.40 -0.24 0.33 | 0.00 0.00 | -1.38 -1.50", "O13 | 2.91 0.09 1.70 | 0.03 0.11 0.12 | 0.42 0.00 | -1.09 -1.35", "Hf1 | 4.24 -1.50 -2.28 | -0.03 -0.09 0.01 | 0.00 0.00 | 2.78 2.76", "Hf2 | 2.04 0.98 -2.66 | -0.06 0.01 0.00 | 0.00 0.00 | 2.78 2.77", "Hf3 | 1.12 -4.16 2.50 | -0.02 -0.02 0.03 | 0.00 0.00 | 2.76 2.74", "O14 | 4.59 2.17 2.19 | 0.05 0.06 -0.01 | 0.01 0.00 | -1.35 -1.35"]}, "curves_in_HSE06": {"columns": "x | Q in u½Å | the cell's energy in eV above its own minimum, of Sc_Hf–Si_Hf(0) | of Sc_Hf–Si_Hf(-1). Brackets mark a point that the curve leaves out, as one charge's electrons are changing their state there or before it, and a dash one that wasn't obtained.", "points": ["-0.58 | -3.47 | 2.654 | 6.805", "-0.46 | -2.74 | 1.445 | 5.066", "-0.33 | -1.95 | 0.630 | 3.675", "-0.23 | -1.35 | 0.270 | 2.887", "0.00 | 0.00 | 0.000 | 1.699", "0.20 | 1.19 | 0.125 | 1.084", "0.40 | 2.38 | 0.383 | 0.676", "0.60 | 3.58 | 0.645 | 0.361", "0.80 | 4.77 | (0.847) | 0.113", "1.00 | 5.96 | (1.007) | 0.000", "1.24 | 7.38 | (1.333) | 0.277", "1.34 | 7.97 | – | 0.634", "1.47 | 8.74 | – | 1.455", "1.58 | 9.44 | – | 2.666"]}, "host_crystal": {"primitive_cell_Å": ["5.1136 0.0000 -0.0068", "0.0000 5.1816 0.0000", "-0.8647 0.0000 5.2237"], "supercell_matrix": [[-1, 2, -1], [1, 2, 1], [2, -1, -1]], "nearest_image_Å": 12.4, "means_over_directions_in_r²SCAN": {"optical_permittivity": 4.55, "static_permittivity": 17.6, "mean_longitudinal_optical_phonon_meV": 83}, "masses_of_one_band_and_valley_in_HSE06": {"electron": {"density_of_states": 1.6, "harmonic_mean": 1.3}, "hole": {"density_of_states": 3.1, "harmonic_mean": 2.7}}}, "notes_on_the_results": {"notes_with_values_in_HSE06_unless_they_name_another_method": ["The search for starts, in HSE06 or r²SCAN, met a state well under its own lowest Sc_Hf–Si_Hf(0), at this charge or another, in which the host had rearranged further or another defect had formed. That state wasn't taken as a start.", "This Sc_Hf–Si_Hf(-1) lies 0.13 eV above the lowest that was found at that charge, and so is metastable. The level between the two charges' lowest states is at 1.08 eV from the valence band's edge."]}, "run_times": ["HSE06 relaxation and search for lower electronic states in our DFT code, 4 runs (144 atoms): 33 to 66 s each on one H100.", "HSE06 in our DFT code: both charges' relaxations, the points of both curves, and the searches for lower electronic states (144 atoms): 230 s on one H100.", "HSE06 relaxation of the perfect supercell, and band edges in the primitive cell, in our DFT code (144 atoms): 19 s on one H200.", "HSE06 electron–phonon couplings with the band edges in our DFT code (144 atoms): 170 s on one H100.", "DD-r²SCAN in our DFT code: both charges' relaxations, the points of both curves, and the searches for lower electronic states (144 atoms): 293 s on one H100.", "DD-r²SCAN relaxation of the perfect supercell, and band edges in the primitive cell, in our DFT code (144 atoms): 17 s on one H200.", "HISS in our DFT code: both charges' relaxations, the points of both curves, and the searches for lower electronic states (144 atoms): 329 s on one H100.", "HISS relaxation of the perfect supercell, and band edges in the primitive cell, in our DFT code (144 atoms): 49 s on one H200.", "r²SCAN in our DFT code: both charges' relaxations, the points of both curves, and the searches for lower electronic states (144 atoms): 1,508 s on 32 vCPUs (AMD EPYC 9755).", "r²SCAN relaxation of the perfect supercell, and band edges in the primitive cell, in our DFT code (144 atoms): 20 s on 32 vCPUs (AMD EPYC)."]}